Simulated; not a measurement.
{"formula": "C15H15N5O3Zn", "space_group": "P-1", "property": "refractive index and optical absorption", "method": {"name": "r²SCAN+rVV10 by independent particles, moved to HSE06's gap, without excitons, local fields, phonons or spin–orbit coupling", "program": "dft", "known_error": "In our tests on three crystals of molecules or rare-gas atoms the refractive index was 6 to 9% too high, partly because their relaxed cells are denser than the measured ones."}, "notes": ["Local fields, which are strong in a molecule or a molecular ion, would lower the index most along its bonds, and can halve the birefringence, though they hardly changed a carbonate's.", "The onsets rest on HSE06's gap, which is too narrow in such crystals, and leave out excitons, which lower a real edge and so take back much of that error, or reverse it. In our two tests, that gap lay 0.3 and 0.4 eV above the measured edge of absorption.", "Coordinates of k are in the reciprocal axes of the conventional cell.", "The remaining notes are on the crystal's structure and ground state.", "In a crystal of molecules, the gap in r²SCAN+rVV10 was typically 35 to 45% narrower than by G₀W₀ in our tests."], "caution": "Some of these results are doubtful; see the notes after them.", "structure": {"cell": {"a": 8.446, "b": 9.469, "c": 10.879, "alpha": 89.3, "beta": 63.16, "gamma": 82.52}, "sites": [["Zn", "2i", 0.2051, 0.1863, 0.1443], ["C", "2i", 0.0177, 0.9395, 0.1786], ["C", "2i", 0.0446, 0.4804, 0.1336], ["C", "2i", 0.1718, 0.6455, 0.7702], ["C", "2i", 0.1742, 0.9143, 0.0343], ["C", "2i", 0.1675, 0.1595, 0.43], ["C", "2i", 0.2484, 0.5067, 0.7594], ["C", "2i", 0.2829, 0.6437, 0.3308], ["C", "2i", 0.3003, 0.7537, 0.4073], ["C", "2i", 0.3734, 0.0494, 0.8664], ["C", "2i", 0.3808, 0.2641, 0.4362], ["C", "2i", 0.3921, 0.2706, 0.3069], ["C", "2i", 0.3822, 0.6295, 0.1893], ["C", "2i", 0.4174, 0.8487, 0.3375], ["C", "2i", 0.4829, 0.1595, 0.8074], ["C", "2i", 0.4983, 0.273, 0.8862], ["O", "2i", -0.0059, 0.955, 0.7475], ["O", "2i", 0.0914, 0.15, 0.7846], ["O", "2i", 0.4122, 0.2895, 0.0189], ["N", "2i", 0.0116, 0.3478, 0.1627], ["N", "2i", 0.1086, 0.4293, 0.8213], ["N", "2i", 0.2379, 0.1935, 0.5122], ["N", "2i", 0.2579, 0.2044, 0.3043], ["N", "2i", 0.2734, 0.0348, -0.0043], ["H", "2i", 0.0534, 0.1034, 0.4623], ["H", "2i", 0.1132, 0.3202, 0.8256], ["H", "2i", 0.1237, 0.8894, 0.9615], ["H", "2i", 0.1759, 0.5121, 0.0795], ["H", "2i", 0.1897, 0.1694, 0.6158], ["H", "2i", 0.2337, 0.7403, 0.7343], ["H", "2i", 0.1926, 0.5669, 0.3838], ["H", "2i", 0.2612, 0.8184, 0.0363], ["H", "2i", 0.2231, 0.7644, 0.5185], ["H", "2i", 0.3862, 0.4577, 0.7154], ["H", "2i", 0.3786, 0.9706, 0.7915], ["H", "2i", 0.3764, 0.5402, 0.1306], ["H", "2i", 0.4339, 0.9344, 0.3944], ["H", "2i", 0.4593, 0.303, 0.4804], ["H", "2i", 0.4839, 0.3176, 0.2162]], "relaxed_in": "r²SCAN+rVV10", "starting_structure": "a measured one from the Crystallography Open Database"}, "values": {"refractive_index_at_long_wavelengths": 1.75, "electronic_permittivity": 3.06, "refractive_index_at_589_nm": 1.8, "refractive_index_at_589_nm_by_polarisation": {"at 38° from a": 1.59, "at 33° from c": 1.81, "at 46° from b": 1.99}, "birefringence_at_long_wavelengths": 0.331, "birefringence_at_589_nm": 0.397, "abbe_number": 16, "onset_of_direct_absorption_at_1_per_μm_eV": 3.46, "onset_above_band_gap_eV": 0.04, "onset_of_direct_absorption_at_10_per_μm_eV": 3.49, "direct_absorption_at_589_nm_per_μm": 0, "efficiency_of_an_ideal_solar_cell_0.5_μm_thick_by_direct_absorption_percent": 1.2}, "ground_state": {"method": "r²SCAN+rVV10", "program": "dft", "energy_above_hull_meV_per_atom": 181, "magnetic_order": "none"}, "notes_on_the_results": {"notes": ["Every transition is moved up by 0.75 eV, which makes the least direct gap 3.46 eV, as in HSE06. The band gap in HSE06 is 3.42 eV, and without phonons nothing is absorbed between the two.", "The transition across r²SCAN+rVV10's least direct gap, at a point near k = (0.2, −0.3, 0.02), is weak: its Kane energy 2|p|²/m is 0.07 eV, as a mean over polarisations. The first transition at that point whose mean Kane energy is 1 eV or more lies 1.35 eV higher. But absorption is strong just above that gap, so the transition across the least direct gap doesn't describe the edge.", "Some polarisation reaches 1 per μm at 3.46 eV, but from 3.83 to 4.29 eV none does, and only at 4.56 eV do they all. The first polarisation lies at 27° from b and the last at 27° from a, 81° apart. In between, the strongest absorption falls back to 0.00 per μm, at 3.88 eV.", "Up to 10 eV, the mean ε₂, smoothed by 0.1 eV, has peaks of 2.0 at 3.6 eV, 2.1 at 5.0 eV and 2.9 at 6.3 eV.", "A weaker band lies below the main absorption, and the onset at 1 per μm may be either's.", "The remaining notes are on the crystal's structure and ground state.", "Its volume ends 7% smaller than in the measured structure from which it began. The calculation leaves out thermal and zero-point expansion."]}, "run_times": {"this_property": ["HSE06 single point with band energies (78 atoms, 12 k-points, bands at 7 k-points): 72 s on 32 vCPUs (Intel Xeon).", "r²SCAN+rVV10 single point with independent-particle optics (78 atoms, 24 k-points, 317 bands, k·p interpolation between the k-points): 49 s on 16 vCPUs (AMD EPYC).", "r²SCAN+rVV10 single point with independent-particle optics (78 atoms, 24 k-points, 1 k-point for the optics, 109 empty bands): 73 s on 16 vCPUs (Intel Xeon).", "Together these used 71 vCPU-minutes."]}}